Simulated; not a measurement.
{"material": "amorphous Si₆₄Al₃₆ oxynitride with 10% N", "family": "silicate glasses and oxynitrides", "design": {"base": "Al", "second": "Si", "second_percent": 64, "third": null, "third_percent": 0, "fourth": null, "fourth_percent": 0, "nitrogen": 10}, "nominal_atomic_percent": {"Al": 13.17, "N": 6.34, "O": 57.07, "Si": 23.41}, "method": "One cell of this glass, which learned potentials quenched from the melt and DFT then relaxed. One cell's values scatter about the glass's. Springs kept the hot anions from pairing. So fast a quench leaves more disorder than a real glass has, and the composition may really crystallise or unmix. VASP then calculated the cells in r²SCAN+rVV10 at one k-point, without spin. A cell counts as relaxed if no force is over 0.15 eV/Å. A learned potential proposes how the ions follow a strain or a field, and directions in which it slides are pinned. That can leave one cell's modulus a fifth too high. The moduli are Voigt's averages, an upper bound. Neighbours are counted within 1.32 times the cation's usual distance to its three nearest anions, and their means are over the cations. The mean bond length averages each kind of bond's median. The formation energy is from the elements' crystals and molecules, whose runs had their own cutoff and k-meshes, with no correction. The electrons' responses are plain r²SCAN's. The spectrum is of independent electrons on a finer mesh, with the empty bands raised by HSE06's shift. Tauc's line is fitted where α is 30,000 to 200,000 per cm, and no gap is given where it ends well below the cells' lowest transitions. The index is at 633 nm, from ε∞ in a finite field, with that spectrum's dispersion.", "check_against_measurements": {"summary": "Against measurements on dense films and bulk glasses of oxides and oxynitrides, this method's mean error, and its root-mean-square error in a change, were: density 1% low and 5% (45 cases); Young's modulus 18% low and 21% (29 cases); index 1% high and 3% (34 cases); dielectric constant κ 3% low and 37% (76 cases); Tauc gap 13% low and 23% (31 cases, and 1 with no value). Over amorphous materials of all sorts, they were 1% high and 2% for 50 bond lengths, and 1% high and 13% for 53 coordination numbers. No formation energy or thermal conductivity was compared.", "properties": {"density": {"bar": "met", "least_change_taken_as_resolved": "12%"}, "Young's modulus": {"bar": "missed, with an error in a change of 21% (23% among films), against a bar of 11% and 64% for predicting no change", "least_change_taken_as_resolved": "26%"}, "refractive index": {"bar": "missed, with an error in a change of 4.1% among films, against a bar of 3.5% and 19% for predicting no change", "least_change_taken_as_resolved": "7%"}, "dielectric constant κ": {"bar": "missed, with an error in a change of 37% (45% among films), against a bar of 15% and 90% for predicting no change", "least_change_taken_as_resolved": "57%"}, "Tauc gap": {"bar": "missed, with an error in a change of 23%, against a bar of 9% and 39% for predicting no change", "least_change_taken_as_resolved": "26%"}, "mean bond length": {"bar": "missed, with an error in a change of 2.7% among films, against a bar of 2% and 22% for predicting no change", "least_change_taken_as_resolved": "4%"}, "mean coordination number": {"bar": "missed, with an error in a change of 13% (15% among films), against a bar of 10% and 69% for predicting no change", "least_change_taken_as_resolved": "17%"}}}, "atoms_in_the_cell": {"Al": 12, "N": 6, "O": 55, "Si": 23}, "density_g_per_cm3": 2.649, "youngs_modulus_gpa": 119.485, "mean_coordination": 4.057, "mean_bond_length_angstrom": 1.696, "formation_energy_ev_per_atom": -2.797, "static_dielectric_constant": 5.922, "refractive_index": 1.6, "tauc_gap_ev": 6.265, "bulk_modulus_gpa": 75.654, "shear_modulus_gpa": 48.305, "electronic_dielectric_constant": 2.524, "hse06_gap_between_levels_at_gamma_ev": 5.452, "failures": [], "structure_from_the_learned_potential": {"cubic_cell_side_angstrom": 10.671, "positions_angstrom": {"Al": [[1.228, 1.088, 1.353], [4.561, 9.742, 6.993], [1.917, 5.771, 9.503], [6.193, 5.056, 9.54], [8.503, 4.014, 0.872], [2.327, 8.321, 7.631], [0.516, 3.496, 6.291], [7.003, 0.21, 5.037], [0.002, 6.416, 0.983], [0.104, 5.978, 7.195], [2.551, 0.125, 9.528], [0.573, 3.547, 9.84]], "N": [[7.902, 9.186, 4.83], [7.774, 5.203, 8.608], [10.518, 4.197, 7.916], [4.411, 8.322, 1.188], [1.24, 1.892, 3.047], [6.61, 1.309, 3.585]], "O": [[3.916, 2.175, 3.926], [8.504, 3.044, 2.257], [1.037, 9.148, 6.831], [5.437, 6.583, 9.924], [2.303, 9.054, 2.826], [2.535, 10.534, 0.718], [9.121, 9.471, 10.425], [5.541, 9.781, 5.321], [0.91, 10.126, 9.381], [3.918, 7.984, 6.693], [6.939, 7.156, 1.451], [1.492, 1.16, 7.453], [1.49, 6.748, 8.059], [0.325, 7.804, 10.661], [7.739, 0.165, 8.942], [4.537, 5.457, 1.41], [4.959, 3.894, 9.295], [3.466, 1.607, 9.536], [7.274, 1.022, 6.46], [4.37, 0.203, 2.347], [2.875, 6.773, 10.426], [8.892, 8.938, 2.301], [0.608, 5.204, 10.554], [5.529, 7.274, 4.618], [0.541, 0.353, 5.16], [9.037, 5.649, 1.447], [3.703, 0.425, 6.258], [5.225, 2.873, 1.909], [3.237, 9.586, 8.447], [6.8, 4.349, 0.437], [7.801, 8.02, 8.634], [6.289, 6.594, 6.94], [8.5, 6.876, 3.707], [9.367, 3.553, 10.122], [9.712, 0.335, 7.304], [0.021, 10.393, 1.222], [3.89, 5.571, 5.807], [2.488, 4.415, 3.794], [2.24, 7.079, 4.522], [10.173, 2.799, 5.106], [6.75, 5.014, 2.851], [8.054, 0.696, 1.34], [8.365, 2.554, 8.028], [9.275, 0.92, 3.552], [2.029, 2.628, 5.531], [9.21, 6.654, 6.896], [0.955, 2.133, 0.047], [1.126, 5.174, 5.876], [5.789, 9.494, 8.131], [6.224, 9.136, 2.842], [6.622, 9.346, 0.061], [0.841, 6.759, 2.417], [10.645, 8.464, 4.163], [2.324, 4.041, 9.231], [3.639, 2.879, 7.327]], "Si": [[3.439, 9.633, 1.793], [2.852, 1.663, 6.652], [4.928, 6.819, 6.073], [5.065, 1.574, 2.935], [8.907, 3.948, 8.55], [2.431, 2.779, 3.891], [8.029, 1.599, 2.716], [0.064, 9.34, 10.429], [9.014, 10.114, 1.234], [0.492, 10.643, 6.738], [7.784, 6.212, 2.44], [5.72, 4.398, 1.718], [6.314, 8.672, 4.397], [2.484, 5.555, 4.961], [7.013, 9.386, 9.118], [1.324, 7.881, 3.435], [3.664, 3.075, 8.94], [10.635, 1.526, 4.21], [6.104, 8.547, 1.349], [4.313, 6.774, 0.395], [7.788, 6.679, 7.717], [8.272, 0.987, 7.68], [9.047, 8.44, 3.861]]}}, "structure_relaxed_by_dft": {"cubic_cell_side_angstrom": 10.662, "positions_angstrom": {"Al": [[1.233, 1.078, 1.359], [4.544, 9.734, 6.977], [1.909, 5.762, 9.485], [6.196, 5.059, 9.53], [8.5, 4.013, 0.865], [2.325, 8.309, 7.626], [0.504, 3.508, 6.276], [6.996, 0.204, 5.046], [0.001, 6.411, 0.983], [0.104, 5.988, 7.171], [2.556, 0.121, 9.525], [0.578, 3.54, 9.843]], "N": [[7.885, 9.177, 4.837], [7.779, 5.208, 8.599], [10.513, 4.214, 7.9], [4.403, 8.306, 1.2], [1.233, 1.89, 3.05], [6.604, 1.314, 3.599]], "O": [[3.912, 2.169, 3.923], [8.5, 3.031, 2.242], [1.034, 9.137, 6.834], [5.453, 6.586, 9.926], [2.291, 9.069, 2.836], [2.533, 10.513, 0.711], [9.108, 9.454, 10.423], [5.523, 9.779, 5.313], [0.905, 10.136, 9.374], [3.908, 7.973, 6.684], [6.943, 7.15, 1.454], [1.476, 1.171, 7.451], [1.488, 6.742, 8.045], [0.335, 7.799, 10.651], [7.723, 0.176, 8.952], [4.525, 5.44, 1.402], [4.961, 3.901, 9.286], [3.472, 1.6, 9.531], [7.266, 1.028, 6.461], [4.368, 0.207, 2.338], [2.883, 6.768, 10.385], [8.9, 8.918, 2.311], [0.616, 5.199, 10.552], [5.524, 7.264, 4.609], [0.533, 0.354, 5.165], [9.035, 5.643, 1.447], [3.676, 0.419, 6.242], [5.226, 2.863, 1.902], [3.235, 9.576, 8.437], [6.8, 4.343, 0.431], [7.795, 8.021, 8.625], [6.279, 6.589, 6.942], [8.493, 6.864, 3.717], [9.373, 3.555, 10.111], [9.694, 0.318, 7.31], [0.022, 10.385, 1.221], [3.89, 5.555, 5.806], [2.495, 4.414, 3.781], [2.258, 7.081, 4.513], [10.153, 2.802, 5.097], [6.744, 5.006, 2.849], [8.031, 0.678, 1.348], [8.374, 2.553, 8.034], [9.269, 0.911, 3.546], [2.02, 2.635, 5.526], [9.202, 6.662, 6.872], [0.97, 2.131, 0.057], [1.127, 5.18, 5.859], [5.787, 9.502, 8.101], [6.228, 9.131, 2.836], [6.598, 9.335, 0.052], [0.842, 6.764, 2.414], [10.639, 8.452, 4.184], [2.323, 4.034, 9.222], [3.641, 2.872, 7.32]], "Si": [[3.437, 9.62, 1.795], [2.838, 1.666, 6.645], [4.925, 6.809, 6.065], [5.066, 1.569, 2.936], [8.911, 3.954, 8.538], [2.428, 2.778, 3.886], [8.017, 1.592, 2.718], [0.064, 9.336, 10.419], [9.007, 10.096, 1.244], [0.486, 10.634, 6.744], [7.785, 6.203, 2.444], [5.719, 4.389, 1.711], [6.302, 8.668, 4.392], [2.487, 5.553, 4.951], [6.999, 9.383, 9.106], [1.324, 7.884, 3.439], [3.669, 3.071, 8.934], [10.624, 1.526, 4.207], [6.095, 8.536, 1.346], [4.309, 6.764, 0.39], [7.784, 6.681, 7.704], [8.261, 0.989, 7.685], [9.04, 8.429, 3.879]]}}, "run_times": ["melt and quench on the learned potential PET-MAD-S 1.6 (with VASP's single points, to correct its pressure), 6 runs (96 to 101 atoms): 5,903 to 10,333 s each on 4 vCPUs (AMD EPYC).", "r²SCAN+rVV10 relaxation in VASP, 6 runs (96 to 101 atoms): 230 to 440 s each on 16 vCPUs (AMD EPYC, Intel Xeon).", "r²SCAN response to a field in VASP, 4 runs (96 to 101 atoms): 594 to 1,672 s each on 16 vCPUs (AMD EPYC, Intel Xeon).", "r²SCAN+rVV10 force constants in VASP, 4 runs (96 to 101 atoms): 362 to 1,010 s each on 16 vCPUs (AMD EPYC, Intel Xeon).", "r²SCAN+rVV10 elastic constants in VASP, 6 runs (96 to 101 atoms): 547 to 1,157 s each on 16 vCPUs (AMD EPYC, Intel Xeon).", "HSE06 levels in VASP, 4 runs (96 to 101 atoms): 84 to 161 s each on 16 vCPUs (AMD EPYC, Intel Xeon).", "r²SCAN optical spectrum in VASP, 4 runs (96 to 101 atoms): 323 to 688 s each on 16 vCPUs (AMD EPYC, Intel Xeon)."]}